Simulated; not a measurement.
{"formula": "HfPd6Al", "space_group": "P4/mmm", "property": "relaxed structure and formation energy", "method": {"name": "r²SCAN", "program": "dft", "known_error": "On alloys and other crystals with few anions or none in our tests, it missed measured formation enthalpies by 0.05 eV per atom and volumes by 1.5% on average. Its competing phases and elements may have used any of our builds. Put on one zero, their energies agreed within 0.13 meV per atom in nine of ten, but about one magnetic run in fifty ended in another state."}, "notes": ["A learned potential took the relaxation's first steps, and DFT finished it. No distortion of lower symmetry was looked for, except any that an order of spins or orbitals brings, so the crystal may be unstable against one.", "The values with spin–orbit coupling rest on a further run, with no atom moved. All the others leave it out.", "The hull is built from a list of measured and predicted phases of these elements, in the same method. Most of those were relaxed by a learned potential and then loosely by DFT, which in a few left the potential's cell as it was.", "In our tests the cohesive energies of 22 transition metals missed by 0.4 eV per atom on average, and a compound carries its elements' errors in proportion.", "The states at the Fermi level are averaged over about 0.1 eV.", "A label such as Pd1 counts that element's sites, in the structure's order.", "The formation energy is relative to hcp Hf, fcc Pd (ferromagnetic in r²SCAN, unlike the real metal; the moments lower that metal by about 10 meV per Pd atom) and fcc Al."], "structure": {"cell": {"a": 5.57, "c": 3.914}, "sites": [["Hf", "1a", 0, 0, 0], ["Pd", "2f", 0, 0.5, 0], ["Pd", "4k", 0.253, 0.253, 0.5], ["Al", "1c", 0.5, 0.5, 0]], "relaxed_in": "r²SCAN", "before_relaxation": {"source": "a calculated one from the Alexandria database", "space_group": "P4/mmm", "cell": {"a": 5.612, "c": 3.952}, "sites": [["Hf", "1a", 0, 0, 0], ["Pd", "2f", 0, 0.5, 0], ["Pd", "4k", 0.2526, 0.2526, 0.5], ["Al", "1c", 0.5, 0.5, 0]]}}, "values": {"formation_energy_eV_per_atom": -0.762, "energy_above_hull_meV_per_atom": 13, "cohesive_energy_eV_per_atom": 5.08, "band_gap_eV": 0.0, "states_at_fermi_level_per_eV_per_atom": 0.3, "unenhanced_sommerfeld_coefficient_mJ_per_K2_per_mol_of_atoms": 0.7, "density_g_per_cm3": 11.54, "volume_Å3_per_atom": 15.18, "magnetic_order": "none", "formation_energy_with_spin_orbit_eV_per_atom": -0.759, "band_gap_with_spin_orbit_eV": 0.0, "states_at_fermi_level_with_spin_orbit_per_eV_per_atom": 0.3, "dimensions_of_bonding": 3, "is_polar": false, "nearest_neighbours_Å": {"Pd–Pd": 2.75, "Pd–Al": 2.76, "Hf–Pd": 2.79}, "neighbours": {"Hf": "12 Pd at 2.79 Å [cuboctahedron]", "Pd1": "8 Pd at 2.78 Å, 2 Hf at 2.79 Å and 2 Al at 2.79 Å [cuboctahedron]", "Pd2": "8 Pd (2 at 2.75, 4 at 2.78 and 2 at 2.82 Å), 2 Al at 2.76 Å and 2 Hf at 2.79 Å [cuboctahedron]", "Al": "12 Pd (8 at 2.76 and 4 at 2.79 Å) [cuboctahedron]"}, "shortest_distances_of_other_pairs_Å": {"Hf–Hf": 3.91, "Al–Al": 3.91, "Hf–Al": 3.94}, "lowest_mixture_of_other_formulas": [{"formula": "Hf3Pd12Al", "space_group": "P4/mmm", "share_of_atoms": 0.545, "formation_energy_eV_per_atom": -0.834, "structure_is_from": "Alexandria"}, {"formula": "Pd5Al2", "space_group": "Pnma", "share_of_atoms": 0.318, "formation_energy_eV_per_atom": -0.731, "structure_is_by_analogy": true}, {"formula": "HfPd5", "space_group": "Cmmm", "share_of_atoms": 0.136, "formation_energy_eV_per_atom": -0.64, "structure_is_from": "the Materials Project"}], "energy_above_that_mixture_meV_per_atom": 13}, "notes_on_the_results": {"notes": ["Another structure of this formula, one built by analogy with a form of HfPt₆Al, in space group P4/mmm too but with its atoms arranged differently, lies 10 meV per atom below the crystal. That structure has a formation energy of −0.772 eV per atom and 15.1 Å³ per atom, and is listed with 8 atoms in its primitive cell. On its own mesh of k-points, that structure's gap is zero in r²SCAN.", "The relaxed crystal is itself among the listed phases, one from Alexandria.", "No lower state came from starting with parallel spins."]}, "run_times": {"relaxation_and_ground_state": ["The learned potential PET-MAD, first guess at the structure, which DFT may not use (8 atoms): 10 s on 4 vCPUs (Intel Xeon).", "r²SCAN single point, 5 runs (8 atoms): from 5 s (250 k-points, light settings) to 16 s (784 k-points) on 4 vCPUs (Intel Xeon), summing to 50 s.", "r²SCAN relaxation (8 atoms, 300 k-points, 4 steps): 9 s on 4 vCPUs (Intel Xeon).", "r²SCAN single point with band energies (8 atoms, 350 k-points, bands at 194 k-points): 17 s on 4 vCPUs (Intel Xeon).", "r²SCAN single point with density of states (8 atoms, 250 k-points, 2,000-point k-mesh for the density of states): 14 s on 4 vCPUs (Intel Xeon).", "r²SCAN+SOC single point with density of states (8 atoms, 250 k-points, 2,000-point k-mesh for the density of states): 23 s on 16 vCPUs (Intel Xeon).", "Together these used 13 vCPU-minutes."]}}